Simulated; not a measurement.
{"formula": "RbNa2In3I6", "space_group": "C2/m", "property": "electric field gradients and quadrupole couplings", "method": {"name": "r²SCAN+rVV10", "program": "dft", "known_error": "In our tests on 74 crystals, 83 quadrupole couplings of various elements lay typically 10% from the measured ones, and within 25% four times in five, though small ones can be far off."}, "notes": ["The gradients are for atoms at rest. Vzz is the tensor's principal value of largest size. A coupling is the size of eQVzz/h, for the isotope's tabulated quadrupole moment Q (Stone, IAEA, INDC(NDS)-0833, 2021). A site's number counts its element's sites in the structure's order.", "Spin–orbit coupling is left out, which can move the gradients at and beside In and I. In our tests it moved some heavy elements' by next to nothing, and Bi's in Bi₂Se₃ by over half.", "The remaining notes are on the crystal's structure and ground state.", "The gap of a halide in r²SCAN+rVV10 is typically 25 to 35% too narrow, by our tests."], "values": {"sites": {"Rb": {"Vzz_1e21_V_per_m2": 2.94, "asymmetry": 0.7, "isotope": "87Rb", "quadrupole_coupling_size_MHz": 9.49, "highest_NQR_line_MHz": 5.12}, "Na": {"Vzz_1e21_V_per_m2": -0.42, "asymmetry": 0.18, "isotope": "23Na", "quadrupole_coupling_size_MHz": 1.06, "highest_NQR_line_MHz": 0.534}, "In1": {"Vzz_1e21_V_per_m2": 3.44, "asymmetry": 0.0, "isotope": "115In", "quadrupole_coupling_size_MHz": 64.3, "highest_NQR_line_MHz": 10.7}, "In2": {"Vzz_1e21_V_per_m2": -2.99, "asymmetry": 0.25, "isotope": "115In", "quadrupole_coupling_size_MHz": 55.7, "highest_NQR_line_MHz": 9.24}, "I1": {"Vzz_1e21_V_per_m2": -3.53, "asymmetry": 0.44, "Vzz_axis": "at 23° to its shortest bond (to Na)", "isotope": "127I", "quadrupole_coupling_size_MHz": 58.8, "highest_NQR_line_MHz": 17.0}, "I2": {"Vzz_1e21_V_per_m2": 3.79, "asymmetry": 0.59, "Vzz_axis": "towards a neighbouring In", "isotope": "127I", "quadrupole_coupling_size_MHz": 63.0, "highest_NQR_line_MHz": 17.8}, "I3": {"Vzz_1e21_V_per_m2": 1.94, "asymmetry": 0.28, "Vzz_axis": "at 43° to its shortest bond (to Na)", "isotope": "127I", "quadrupole_coupling_size_MHz": 32.3, "highest_NQR_line_MHz": 9.54}}}, "structure": {"cell": {"a": 20.932, "b": 4.795, "c": 9.734, "beta": 102.1}, "sites": [["Rb", "2a", 0, 0, 0], ["Na", "4i", 0.3264, 0, 0.6577], ["In", "2c", 0, 0, 0.5], ["In", "4i", 0.3369, 0, 0.1697], ["I", "4i", 0.1721, 0, 0.5786], ["I", "4i", 0.1785, 0, 0.1111], ["I", "4i", 0.4796, 0, 0.731]], "relaxed_in": "r²SCAN+rVV10", "starting_structure": "a calculated one from the Alexandria database"}, "ground_state": {"method": "r²SCAN+rVV10", "program": "dft", "energy_above_hull_meV_per_atom": 54, "magnetic_order": "none"}, "notes_on_the_results": {"notes": ["By Löwdin's projections, I1's p orbital along the axis of Vzz holds 1.83 electrons, and the two across it 1.81 each on average; I2's p orbital along the axis of Vzz holds 1.78 electrons, and the two across it 1.83 each on average; I3's p orbital along the axis of Vzz holds 1.82 electrons, and the two across it 1.83 each on average. These counts move charge from anions to cations, so they compare only between sites with like neighbours, and to about 0.03 electron. In our tests an imbalance of under 0.2 electron followed the gradient poorly."]}, "run_times": {"this_property": ["r²SCAN+rVV10 single point with electric field gradients (12 atoms, 96 k-points): 12 s on 16 vCPUs (Intel Xeon).", "r²SCAN+rVV10 single point (12 atoms, 96 k-points): 23 s on 16 vCPUs (Intel Xeon).", "Together these used 9.3 vCPU-minutes."]}}